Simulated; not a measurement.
{"series": "Capture at the levels of C_O–Ta_Hf in Hf₀.₅Zr₀.₅O₂ in hafnia's polar orthorhombic form, with Hf and Zr in alternate (001) planes", "what_changes": "the charge", "about": "These values are gathered from the members' own records, and the series may have further members that aren't given here. A pair of members is compared in the methods that have both. The methods disagree on it if two put it in opposite orders, each by more than any stated margin, and it's otherwise too close to tell if one is within that margin. Signs are counted likewise. A percentage is null where the mean size is within the margin. Agreement between methods doesn't show that they're right.", "quantities": [{"quantity": "the level above the valence band, in eV", "methods_and_checks": ["DFT, in supercells of 120 to 224 sites, with the screened hybrid HSE06, r²SCAN with 1/ε∞ of exact exchange (DD-r²SCAN), the middle-range hybrid HISS and plain r²SCAN. Each has its own band edges and its own curves, along the line between the two charges' minima. A small v is a vacancy. HSE06's levels passed their lab check, missing 55 measured ones, mostly in Si, Ge and GaN, by 0.13 eV on average (10% of the gap), while HISS's and r²SCAN's failed it. HSE06's differences within a host missed by 0.14 eV, nearly their own mean size, its only three in oxides were about 0.4 eV too shallow, and no gate oxide or silicon nitride was checked."], "members": [{"member": "(0/-1)", "note": "It lies on site 4 of O's 4 kinds (2 Hf and 2 Zr at a mean 2.19 Å in the crystal). 0 is never the stable charge. Its own record has further notes.", "HSE06": 2.63, "DD-r²SCAN": 3.07, "HISS": 3.3, "r²SCAN": 1.94}, {"member": "(-1/-2)", "note": "It lies on site 3 of O's 4 kinds (2 Hf and 2 Zr at a mean 2.19 Å in the crystal). -2 is never the stable charge. Its own record has further notes. It's outside the gap in r²SCAN.", "HSE06": 5.27, "DD-r²SCAN": 5.62, "HISS": 5.92, "r²SCAN": 4.47}, {"member": "(-2/-3)", "note": "It lies on site 3 of O's 4 kinds (2 Hf and 2 Zr at a mean 2.19 Å in the crystal). -2 is never the stable charge. Its own record has further notes.", "HSE06": 5.13, "DD-r²SCAN": 5.59, "HISS": 5.94, "r²SCAN": 4.33}], "agreement": {"margin": 0.03, "all methods": {"on_each_member's_sign": {"disagree": 0}, "on_each_pair's_order": {"disagree": 0}}, "DD-r²SCAN against HSE06": {"on_each_member's_sign": {"disagree": 0}, "on_each_pair's_order": {"disagree": 0}, "mean_difference": 0.417, "mean_absolute_difference_as_percent_of_the_mean_size": 9.6, "mean_absolute_difference_in_changes_between_members_as_percent_of_their_mean_size": 4.2}, "HISS against HSE06": {"on_each_member's_sign": {"disagree": 0}, "on_each_pair's_order": {"disagree": 0}, "mean_difference": 0.71, "mean_absolute_difference_as_percent_of_the_mean_size": 16.3, "mean_absolute_difference_in_changes_between_members_as_percent_of_their_mean_size": 6.1}, "r²SCAN against HSE06": {"on_each_member's_sign": {"disagree": 0}, "on_each_pair's_order": {"disagree": 0}, "mean_difference": -0.763, "mean_absolute_difference_as_percent_of_the_mean_size": 17.6, "mean_absolute_difference_in_changes_between_members_as_percent_of_their_mean_size": 4.2}}}, {"quantity": "the mean of the two charges' relaxation energies, in eV", "methods_and_checks": ["DFT, in supercells of 120 to 224 sites, with the screened hybrid HSE06, r²SCAN with 1/ε∞ of exact exchange (DD-r²SCAN), the middle-range hybrid HISS and plain r²SCAN. Each has its own band edges and its own curves, along the line between the two charges' minima. A small v is a vacancy. These missed their lab check: 20 in HSE06, mostly in GaN, were too large by 0.17 eV on average (53% of their mean), as an offset and not a factor, though changes within a host were good to 28%."], "members": [{"member": "(0/-1)", "note": "It lies on site 4 of O's 4 kinds (2 Hf and 2 Zr at a mean 2.19 Å in the crystal). 0 is never the stable charge. Its own record has further notes.", "HSE06": 1.08, "DD-r²SCAN": 1.12}, {"member": "(-1/-2)", "note": "It lies on site 3 of O's 4 kinds (2 Hf and 2 Zr at a mean 2.19 Å in the crystal). -2 is never the stable charge. Its own record has further notes. HSE06's and r²SCAN's rest on an extended curve.", "HSE06": 1.02, "DD-r²SCAN": 1.05, "HISS": 1.07, "r²SCAN": 0.92}, {"member": "(-2/-3)", "note": "It lies on site 3 of O's 4 kinds (2 Hf and 2 Zr at a mean 2.19 Å in the crystal). -2 is never the stable charge. Its own record has further notes. r²SCAN's rests on an extended curve.", "HSE06": 1.06, "DD-r²SCAN": 1.11, "HISS": 1.2}]}, {"quantity": "the classical barrier to capturing an electron, in eV, where the level is in the gap and the curves give one under 2.5", "methods_and_checks": ["DFT, in supercells of 120 to 224 sites, with the screened hybrid HSE06, r²SCAN with 1/ε∞ of exact exchange (DD-r²SCAN), the middle-range hybrid HISS and plain r²SCAN. Each has its own band edges and its own curves, along the line between the two charges' minima. A small v is a vacancy. These missed their lab check: half of 16 in HSE06 were 0.12 to 2.3 eV where the measured activation energy is under 0.09, so a high one doesn't show that the real capture is slow."], "members": [{"member": "(0/-1)", "note": "It lies on site 4 of O's 4 kinds (2 Hf and 2 Zr at a mean 2.19 Å in the crystal). 0 is never the stable charge. Its own record has further notes."}, {"member": "(-1/-2)", "note": "It lies on site 3 of O's 4 kinds (2 Hf and 2 Zr at a mean 2.19 Å in the crystal). -2 is never the stable charge. Its own record has further notes. HSE06's rests on an extended curve.", "HSE06": 0.09, "DD-r²SCAN": 0.01, "HISS": 0.05}, {"member": "(-2/-3)", "note": "It lies on site 3 of O's 4 kinds (2 Hf and 2 Zr at a mean 2.19 Å in the crystal). -2 is never the stable charge. Its own record has further notes.", "HSE06": 0.08, "DD-r²SCAN": 0.03}]}]}